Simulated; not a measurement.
{"formula": "DyBi2O4Cl", "space_group": "P4/mmm", "property": "electric field gradients and quadrupole couplings", "method": {"name": "r²SCAN", "program": "our DFT code", "known_error": "In our tests on 74 crystals, 83 quadrupole couplings of various elements lay typically 10% from the measured ones, and within 25% four times in five, though small ones can be far off."}, "notes": ["The gradients are for atoms at rest. Vzz is the tensor's principal value of largest size. A coupling is the size of eQVzz/h, for the isotope's tabulated quadrupole moment Q (Stone, IAEA, INDC(NDS)-0833, 2021, and for Bi arXiv:2503.19488). The gradients are calculated with harder PAW data than usual, which can change the gradients at elements other than Bi by about a tenth.", "Spin–orbit coupling is left out, which can move the gradients at and beside Bi. In our tests it moved some heavy elements' by next to nothing, and Bi's in Bi₂Se₃ by over half.", "Any hyperfine field from the 4f moments of Dy is left out.", "The remaining notes are on the crystal's structure and ground state.", "Dy is calculated as trivalent, with its 4f electrons held in the core, so their moment and levels are left out. Its PAW file is pslibrary's, regenerated with an added f projector that was set by agreement with VASP.", "The gap in r²SCAN is typically 20 to 30% too narrow, by our tests.", "With spin–orbit coupling a gap in r²SCAN is usually too narrow, so it needn't be nearer the real one than the gap without.", "The ground state's values with spin–orbit coupling are our DFT code's without it, plus the changes that VASP finds in r²SCAN, since our DFT code can't add it with our PAW files that hold 4f electrons in the core."], "caution": "Some of these results are doubtful; see the notes after them.", "values": {"sites": {"Dy": {"Vzz_1e21_V_per_m2": null}, "Bi": {"Vzz_1e21_V_per_m2": -25.7, "asymmetry": 0.0, "Vzz_axis": "along c", "isotope": "209Bi", "quadrupole_coupling_size_MHz": 262, "highest_NQR_line_MHz": 43.7}, "O": {"Vzz_1e21_V_per_m2": 6.54, "asymmetry": 0.95, "isotope": "17O", "quadrupole_coupling_size_MHz": 4.05, "highest_NQR_line_MHz": 1.08}, "Cl": {"Vzz_1e21_V_per_m2": 0.6, "asymmetry": 0.0, "isotope": "35Cl", "quadrupole_coupling_size_MHz": 1.18, "highest_NQR_line_MHz": 0.588}}}, "structure": {"cell": {"a": 3.858, "c": 8.976}, "sites": [["Dy", "1a", 0, 0, 0], ["Bi", "2h", 0.5, 0.5, 0.2771], ["O", "4i", 0, 0.5, 0.1534], ["Cl", "1b", 0, 0, 0.5]], "relaxed_in": "r²SCAN", "starting_structure": "a measured one from the Crystallography Open Database"}, "ground_state": {"method": "r²SCAN", "program": "our DFT code", "energy_above_hull_meV_per_atom": 0, "magnetic_order_without_4f_moments": "none"}, "notes_on_the_results": {"notes": ["In 10²¹ V/m², Vzz comes out as −4.74 (asymmetry 0.00) at Dy. That isn't given as a value, since the 4f electrons are frozen as a round shell, which leaves out their own gradient.", "By Löwdin's projections, Bi's p orbital along the axis of Vzz holds 0.67 electrons, and the two across it 0.53 each on average. These counts move charge from anions to cations, so they compare only between sites with like neighbours, and to about 0.03 electron. In our tests an imbalance of under 0.2 electron followed the gradient poorly.", "Where the asymmetry is near 1, Vzz's sign and axis say little.", "The remaining notes are on the crystal's structure and ground state.", "The ground state's band edges weren't searched for again with spin–orbit coupling, so its gap with that may be too wide."]}, "run_times": {"this_property": ["Our DFT code, r²SCAN single point with electric field gradients (8 atoms, 294 k-points, 800 eV cutoff): 29 s on 4 vCPUs (Intel Xeon).", "Our DFT code, r²SCAN single point (8 atoms, 294 k-points): 8 s on 4 vCPUs (AMD EPYC).", "Together these used 2.5 vCPU-minutes."]}}